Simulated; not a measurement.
{"formula": "SrWO4", "space_group": "I4_1/a", "property": "Seebeck coefficient against doping and temperature", "of": {"carriers": "electrons"}, "method": {"name": "Boltzmann equation at a constant relaxation time, on HSE06's bands with spin–orbit coupling, as our own script fitted them to its levels and r²SCAN's", "program": "The DFT code and BoltzTraP2 26.3.1", "known_error": "In our only tests with gaps over 1 eV in r²SCAN, on three oxides and TiCoSb, whose gaps reach 2.2 eV, it fell short of all 14 measured coefficients, typically by a third."}, "notes": ["BoltzTraP2 interpolated the bands from 68 k-points that symmetry leaves distinct, and misses further points near the edges by about 2 meV.", "Each mass is that of one parabolic band with as many electrons and the same conductivity or Seebeck coefficient.", "The values without an axis are for grains of all orientations side by side.", "While one sign of carrier conducts, the coefficient depends on how the relaxation time changes with energy, and not on its length. The second set of values has scattering in proportion to the density of states, which in doped crystals missed measurements by more, nearly always falling short, and sometimes had the wrong sign.", "Doping only moves the Fermi level in the static crystal's bands, which is crude at 10²¹ per cm³. Phonon drag and polarons are left out, and whether the crystal can be so doped or so heated isn't calculated.", "The remaining notes are on the crystal's structure and ground state.", "In a wide-gap oxide of Ti, V, Nb, Ta, Mo or W, the gap in r²SCAN is typically 0 to 15% below the measured edge of absorption, by our tests."], "caution": "Some of these results are doubtful; see the notes after them.", "structure": {"origin_choice": 2, "cell": {"a": 5.431, "c": 11.936}, "sites": [["Sr", "4a", 0, 0.25, 0.125], ["W", "4b", 0, 0.25, 0.625], ["O", "16f", 0.1411, 0.015, 0.7076]], "relaxed_in": "r²SCAN", "starting_structure": "a calculated one from the Materials Project"}, "values": {"net_doping_per_cm3": [1e+18, 1e+19, 1e+20, 1e+21], "seebeck_coefficient_microvolt_per_K": {"300 K": [-661, -463, -270, -116], "600 K": [-770, -572, -376, -191], "900 K": [-819, -620, -422, -228]}, "seebeck_coefficient_with_scattering_by_density_of_states_microvolt_per_K": {"300 K": [-597, -399, -206, -40], "600 K": [-694, -496, -299, -116], "900 K": [-754, -556, -358, -168]}, "seebeck_coefficient_by_axis_microvolt_per_K": {"a": {"300 K": [-661, -463, -270, -118], "600 K": [-771, -573, -376, -192], "900 K": [-817, -619, -421, -226]}, "c": {"300 K": [-662, -464, -270, -109], "600 K": [-767, -569, -372, -189], "900 K": [-829, -630, -433, -241]}}, "conductivity_over_relaxation_time_1e18_per_ohm_m_s": {"300 K": [0.0085, 0.085, 0.83, 7.0], "600 K": [0.006, 0.06, 0.59, 5.3], "900 K": [0.0044, 0.044, 0.44, 4.0]}, "conductivity_over_relaxation_time_by_axis_1e18_per_ohm_m_s": {"a": {"300 K": [0.011, 0.11, 1.1, 9.3], "600 K": [0.008, 0.08, 0.79, 7.0], "900 K": [0.0059, 0.059, 0.58, 5.4]}, "c": {"300 K": [0.0029, 0.029, 0.29, 2.4], "600 K": [0.002, 0.02, 0.2, 1.8], "900 K": [0.0015, 0.015, 0.15, 1.4]}}, "fermi_level_above_the_conduction_band_bottom_eV": {"300 K": [-0.13, -0.07, -0.01, 0.08], "600 K": [-0.34, -0.22, -0.1, 0.04], "900 K": [-0.57, -0.39, -0.21, -0.02]}, "conductivity_mass_in_electron_masses": {"300 K": [3.3, 3.3, 3.4, 4.0], "600 K": [4.7, 4.7, 4.7, 5.3], "900 K": [6.4, 6.4, 6.4, 7.0]}, "seebeck_mass_in_electron_masses": {"300 K": [3.7, 3.7, 3.7, 4.3], "600 K": [4.3, 4.3, 4.3, 4.5], "900 K": [4.1, 4.1, 4.1, 4.1]}, "highest_power_factor_over_relaxation_time_1e10_W_per_m_K2_s": {"300 K": 9.5, "600 K": 19, "900 K": 21}, "doping_at_that_power_factor_per_cm3": {"300 K": 1e+21, "600 K": 1e+21, "900 K": 1e+21}, "seebeck_coefficient_at_that_power_factor_microvolt_per_K": {"300 K": -116, "600 K": -191, "900 K": -228}, "gap_of_these_bands_eV": 6.03}, "ground_state": {"method": "r²SCAN", "program": "dft", "energy_above_hull_meV_per_atom": 0, "magnetic_order": "none"}, "notes_on_the_results": {"notes": ["The bands are r²SCAN's, corrected by a fit to HSE06's own levels at 38 k-points. Near the edges the fit misses a point that is left out of it by about 1 meV, on average.", "The bands have a gap of 6.03 eV, against a gap of 4.92 eV in r²SCAN with spin–orbit coupling.", "Within 0.3 eV of their bottom, the conduction bands have minima at Γ (one valley), at the zone-boundary point k = (0, 0, 1) (one valley, 0.10 eV higher) and at a point near k = (0.36, 0.54, 0.15) (4 valleys, 0.14 eV higher). Here k is in the reciprocal axes of the conventional cell. Valleys with a barrier of under 15 meV between them count as one.", "The highest power factor is sought among the dopings of 10¹⁷ to 10²¹ per cm³ that give the coefficient the carriers' own sign, and leave the Fermi level within 0.5 eV of the gap. At 300, 600 and 900 K it is still rising at one of those limits."]}, "run_times": {"this_property": ["r²SCAN+SOC single point with band energies, 3 runs (12 atoms, 75 k-points): from 8 s (bands at 6 k-points) to 22 s (bands at 58 k-points) on 16 vCPUs (AMD EPYC), summing to 45 s.", "Gaussian-process model of a hybrid's correction to the bands, 3 runs: 1 s each on 4 vCPUs (Intel Xeon), summing to 3 s.", "HSE06+SOC single point with band energies, 2 runs (12 atoms, 3×3×3 k-mesh, light settings): 2.9 min (bands at 14 k-points) and 7.1 min (bands at 18 k-points) on 16 vCPUs.", "BoltzTraP2, band interpolation and Boltzmann transport (12 atoms, 13 bands, 68 irreducible k-points): 5 s on 4 vCPUs (Intel Xeon).", "BoltzTraP2, band interpolation and search for valleys (12 atoms, 13 bands, 68 irreducible k-points): 2 s on 4 vCPUs (Intel Xeon).", "Together these used 2.9 vCPU-hours."]}}